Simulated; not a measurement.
{"formula": "LuNi", "space_group": "Pnma", "property": "relaxed structure and ground state", "method": {"name": "optB86b-vdW", "program": "VASP 6.6.1", "in_general": "The crystal is relaxed with density functional theory in VASP, a plane-wave PAW code, using optB86b-vdW, a nonlocal van der Waals functional, with spin. DFT starts from a learned potential's guess (PET-MAD or PET-OMat) where that lies near the starting structure, and from the starting structure too where the guess goes far. A few collinear magnetic orders are tried wherever a moment survives, and the relaxation keeps the starting symmetry unless such an order lowers it. All this is at 0 K, for perfectly ordered crystals, without zero-point energy, spin–orbit coupling or a Hubbard U. VASP gives the energies, forces and stresses, and our own optimiser moves the atoms and the cell, with the stress corrected for the finite cutoff."}, "values": {"volume_Å3_per_atom": 18.25, "density_g_per_cm3": 10.63, "formation_energy_eV_per_atom": -0.515, "band_gap_eV": 0.0, "magnetic_order": "none"}, "structure": {"cell": {"a": 6.821, "b": 4.05, "c": 5.284}, "sites": [["Lu", "4c", 0.1793, 0.25, 0.1326], ["Ni", "4c", 0.0374, 0.25, 0.6299]], "relaxed_in": "optB86b-vdW", "starting_structure": "a calculated one from the Materials Project", "before_relaxation": {"space_group": "Pnma", "cell": {"a": 6.887, "b": 4.015, "c": 5.297}, "sites": [["Lu", "4c", 0.1798, 0.25, 0.1321], ["Ni", "4c", 0.0355, 0.25, 0.626]]}}, "notes_on_the_results": {"notes": ["Relaxed LuNi: space group Pnma, 8 atoms in the primitive cell, 18.25 Å³ per atom, 10.63 g/cm³", "Neighbours: Lu has 7 Ni (5 at 2.80, 1 at 2.81 and 1 at 2.83 Å) and 8 Lu (6 at 3.47 and 2 at 3.63 Å). Ni has 2 Ni at 2.50 Å (108° apart) and 7 Lu (5 at 2.80, 1 at 2.81 and 1 at 2.83 Å).", "Formation energy: −0.515 eV per atom, from hcp Lu (space group P6_3/mmc) and ferromagnetic fcc Ni (space group Fm-3m).", "Magnetism: no moments. No lower state came from starting with parallel spins.", "Band gap (optB86b-vdW): none, so it is a metal. The density of states at the Fermi level, averaged over about 0.1 eV, is 0.65 per eV per atom."]}, "run_times": {"this_calculation": ["VASP, optB86b-vdW single point, 5 runs (8 atoms): from 1.8 min (36 k-points, spin-polarised, light settings) to 3.1 min (160 k-points, light settings) on 16 vCPUs, summing to 13 min.", "The learned potential PET-OMat, finite-difference Hessian to precondition DFT's relaxation, 2 runs (8 atoms): 7 to 8 s each on 4 vCPUs (Intel Xeon).", "VASP, optB86b-vdW relaxation, 2 runs (8 atoms): 9.9 min (320 k-points, 3 steps) and 15 min (120 k-points, 7 steps) on 16 vCPUs.", "VASP, optB86b-vdW single point with band energies (8 atoms, 320 k-points, bands at 170 k-points): 8.8 min on 16 vCPUs (AMD EPYC).", "Together these used 12 vCPU-hours."]}}